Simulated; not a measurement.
{"formula": "Cs3TlSb2", "space_group": "Ibam", "property": "relaxed structure and formation energy", "method": {"name": "r²SCAN+rVV10", "program": "dft"}, "notes": ["The values with spin–orbit coupling rest on a further run, with no atom moved. All the others leave it out.", "The hull is built from a list of measured and predicted phases of these elements, in the same method. Most of those were relaxed by a learned potential and then loosely by DFT, which in a few left the potential's cell as it was.", "Without spin–orbit coupling, which lowers free atoms of Tl, Pb, Bi and Po, the cohesive energy is too high.", "A label such as Cs1 counts that element's sites, in the structure's order.", "The formation energy is relative to bcc Cs, hcp Tl and rhombohedral Sb.", "Our list of phases has no other structure of this formula, so none was compared.", "Without spin–orbit coupling, a narrow gap in r²SCAN+rVV10 of a compound of Sb, Te, Hg or Tl can be too wide as well as too narrow."], "structure": {"cell": {"a": 8.884, "b": 16.286, "c": 7.764}, "sites": [["Cs", "4a", 0, 0, 0.25], ["Cs", "8j", 0.2191, 0.3317, 0], ["Tl", "4b", 0.5, 0, 0.25], ["Sb", "8j", 0.1828, 0.598, 0]], "relaxed_in": "r²SCAN+rVV10", "before_relaxation": {"source": "a calculated one from the Alexandria database", "space_group": "Ibam", "cell": {"a": 9.234, "b": 16.472, "c": 7.979}, "sites": [["Cs", "4a", 0, 0, 0.25], ["Cs", "8j", 0.198, 0.3272, 0], ["Tl", "4b", 0.5, 0, 0.25], ["Sb", "8j", 0.1847, 0.5941, 0]]}}, "values": {"formation_energy_eV_per_atom": -0.506, "energy_above_hull_meV_per_atom": 29, "cohesive_energy_eV_per_atom": 2.22, "band_gap_eV": 0.77, "gap_is_direct": false, "least_direct_gap_eV": 0.81, "density_g_per_cm3": 5.01, "volume_Å3_per_atom": 46.8, "magnetic_order": "none", "formation_energy_with_spin_orbit_eV_per_atom": -0.514, "band_gap_with_spin_orbit_eV": 0.7, "least_direct_gap_with_spin_orbit_eV": 0.73, "dimensions_of_bonding": 3, "is_polar": false, "nearest_neighbours_Å": {"Tl–Sb": 2.99, "Cs–Sb": 3.75}, "neighbours": {"Cs1": "4 Sb at 3.78 Å and 6 Cs (2 at 3.88 and 4 at 4.18 Å)", "Cs2": "5 Sb at 3.75 to 4.35 Å, 2 Tl at 3.88 Å and 4 Cs (2 at 4.18 and 2 at 4.74 Å)", "Tl": "4 Sb at 2.99 Å, 4 Cs at 3.88 Å and 2 Tl at 3.88 Å", "Sb": "2 Tl at 2.99 Å (81° apart) and 6 Cs at 3.75 to 4.06 Å [1 more Cs at 4.35 Å]"}, "lowest_mixture_of_other_formulas": [{"formula": "Cs6TlSb3", "space_group": "P2_1/m", "share_of_atoms": 0.417, "formation_energy_eV_per_atom": -0.585, "structure_is_by_analogy": true}, {"formula": "Cs3Tl3Sb2", "space_group": "Cmcm", "share_of_atoms": 0.333, "formation_energy_eV_per_atom": -0.409, "structure_is_from": "OQMD"}, {"formula": "CsSb", "space_group": "P2_12_12_1", "share_of_atoms": 0.25, "formation_energy_eV_per_atom": -0.621, "structure_is_from": "the Materials Project"}], "energy_above_that_mixture_meV_per_atom": 29}, "notes_on_the_results": {"notes": ["DFT reaches this structure both by itself and after a learned potential has taken the relaxation's first steps. No distortion of lower symmetry was looked for, except any that an order of spins or orbitals brings, so the crystal may be unstable against one.", "The relaxed crystal is itself among the listed phases, one from Alexandria.", "No moments survive from a start with parallel spins.", "The band gap is indirect, from a point near k = (0, 0.51, 0) to Γ. At their nearest, the two edges' k-points lie 0.20 Å⁻¹ apart. The least direct gap lies at Γ. Here k is in the reciprocal axes of the conventional cell."], "on_the_method": {"known_error": "On compounds with a large volume per atom in our tests, it missed measured formation enthalpies by 0.06 eV per atom and volumes by 1.7% on average. Its competing phases and elements may have used any of our builds. Put on one zero, their energies agreed within 0.13 meV per atom in nine of ten, but about one magnetic run in fifty ended in another state."}}, "run_times": {"relaxation_and_ground_state": ["The learned potential PET-MAD, first guess at the structure, which DFT may not use (12 atoms): 9 s on 4 vCPUs (AMD EPYC).", "r²SCAN+rVV10 single point, 3 runs (12 atoms): from 12 s (24 k-points) to 30 s (16 k-points, spin-polarised) on 4 vCPUs (Intel Xeon), summing to 71 s.", "r²SCAN+rVV10 relaxation, 2 runs (12 atoms): 9 s (75 k-points, 2 steps) and 20 s (32 k-points, 7 steps) on 16 vCPUs (Intel Xeon).", "r²SCAN+rVV10 relaxation (12 atoms, 16 k-points, 4 steps): 28 s on 4 vCPUs (Intel Xeon).", "r²SCAN+rVV10 single point with band energies, 3 runs (12 atoms, 48 k-points): from 14 s (bands at 63 k-points) to 23 s (bands at 33 k-points) on 16 vCPUs (Intel Xeon), summing to 57 s.", "r²SCAN+rVV10+SOC single point with band energies (12 atoms, 24 k-points, bands at 12 k-points): 21 s on 16 vCPUs (Intel Xeon).", "Together these used 36 vCPU-minutes."]}}